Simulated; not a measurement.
{"formula": "YTiNi2", "space_group": "P4/mmm", "property": "Bader charges", "method": {"name": "r²SCAN, with Bader's analysis of the density", "program": "our DFT code", "known_error": "In our tests on over 100 crystals, our DFT code's and VASP's mean charges of an element differed by 0.01 e in the median, and by about 0.3 e at most, in perchlorates, where our DFT code's match a calculation with all the electrons."}, "notes": ["A Bader charge is not an oxidation state: in a salt it's usually smaller, and in an alloy it also counts how the atoms share the space.", "Our own script averages the atoms' charges, and gives any maximum of the density on a bond between two like atoms of a non-metal or metalloid to those atoms.", "Electrons between the atoms, as in an electride, count as an atom's unless the density has a maximum there."], "values": {"mean_charges_e": {"Y": 1.41, "Ti": 1.36, "Ni": -1.39}, "mean_basin_volumes_Å3": {"Y": 15.8, "Ti": 10.1, "Ni": 19.1}}, "structure": {"cell": {"a": 3.092, "c": 6.711}, "sites": [["Y", "1a", 0, 0, 0], ["Ti", "1b", 0, 0, 0.5], ["Ni", "2h", 0.5, 0.5, 0.307]], "relaxed_in": "r²SCAN", "starting_structure": "a calculated one from the Alexandria database"}, "ground_state": {"method": "r²SCAN", "program": "our DFT code", "energy_above_hull_meV_per_atom": 59, "magnetic_order": "none"}, "run_times": {"this_property": ["Our DFT code, r²SCAN single point with Bader charges (4 atoms, 3,150 k-points): 21 s on 4 vCPUs (Intel Xeon)."]}}